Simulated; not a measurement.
{"formula": "Na3B5O8S", "space_group": "P2_1/c", "property": "Bader charges", "method": {"name": "r²SCAN, with Bader's analysis of the density", "program": "our DFT code", "known_error": "In our tests on over 100 crystals, our DFT code's and VASP's mean charges of an element differed by 0.01 e in the median, and by about 0.3 e at most, in perchlorates, where our DFT code's match a calculation with all the electrons."}, "notes": ["Sites are numbered by element in the order of the structure's list, and are given only where an element's atoms differ by 0.05 e or more.", "A Bader charge is not an oxidation state: in a salt it's usually smaller, and in an alloy it also counts how the atoms share the space.", "Our own script averages the atoms' charges, and gives any maximum of the density on a bond between two like atoms of a non-metal or metalloid to those atoms.", "The remaining notes are on the crystal's structure and ground state.", "The gap in r²SCAN is typically 20 to 30% too narrow, by our tests."], "structure": {"cell": {"a": 11.411, "b": 6.258, "c": 10.939, "beta": 93.94}, "sites": [["Na", "4e", 0.02, 0.2191, 0.3896], ["Na", "4e", 0.2134, 0.0778, 0.1458], ["Na", "4e", 0.4744, 0.1941, 0.1969], ["B", "4e", 0.1404, 0.6171, 0.3171], ["B", "4e", 0.2993, 0.5956, 0.1733], ["B", "4e", 0.3132, 0.1154, 0.8731], ["B", "4e", 0.3253, 0.0097, 0.4554], ["B", "4e", 0.38, 0.6575, 0.5226], ["O", "4e", 0.1868, 0.6808, 0.2104], ["O", "4e", 0.1906, 0.0473, 0.8856], ["O", "4e", 0.2788, 0.0454, 0.5642], ["O", "4e", 0.3212, 0.1507, 0.3605], ["O", "4e", 0.3636, 0.0239, 0.7678], ["O", "4e", 0.3694, 0.7107, 0.6419], ["O", "4e", 0.3799, 0.0528, 0.9905], ["O", "4e", 0.3812, 0.6838, 0.9344], ["S", "4e", 0.0105, 0.7462, 0.8657]], "relaxed_in": "r²SCAN", "starting_structure": "a measured one from the Crystallography Open Database"}, "values": {"mean_charges_e": {"Na": 0.89, "B": 2.39, "O": -1.65, "S": -1.45}, "charges_of_unlike_sites_e": {"B1": 2.22, "B2": 2.44, "B3": 2.44, "B4": 2.42, "B5": 2.43}, "mean_basin_volumes_Å3": {"Na": 9.2, "B": 1.5, "O": 15.3, "S": 36.8}}, "ground_state": {"method": "r²SCAN", "program": "our DFT code", "energy_above_hull_meV_per_atom": 3, "magnetic_order": "none"}, "run_times": {"this_property": ["Our DFT code, r²SCAN single point with Bader charges (68 atoms, 54 k-points): 45 s on 16 vCPUs (AMD EPYC)."]}}